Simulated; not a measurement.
{"formula": "Ba2MgBiSb", "space_group": "Cmc2_1", "property": "point defect", "of": {"defect": "Sb vacancy"}, "method": {"name": "r²SCAN+rVV10 supercell at one k-point, searched from several starting structures in PBEsol, corrected for its size, and set against HSE06's band edges", "program": "VASP 6.6.1, with our DFT code for the band edges and the permittivity, and pydefect 0.10.1 for the correction", "known_error": "Seven anion vacancies' levels were 0.6 eV from measured ones on average; formation energies were 0.5 eV off for Schottky and Frenkel pairs, nearly all in halides, and a like calculation of neutral oxygen vacancies was 0.8 eV off."}, "notes": ["Charges from +3 to +1 were calculated, in a supercell of 50 atoms whose images lie 12.8 Å apart. There, at one mean-value k-point, away from Γ, VASP relaxed six defect structures with PBEsol, and then, with r²SCAN+rVV10, the best at each charge that the defect held. A relaxation stops, often at its first step in the second functional, once it is predicted to gain under 4 meV more in the first or 8 meV in the second, and that gain is counted. One that runs out of steps may have up to 50 meV left. The size correction (after Kumagai and Oba) uses a static permittivity of 15.3 to 15.9 by axis.", "The remaining notes are on the crystal's structure and ground state.", "The ground state's two gaps alone don't show whether spin–orbit coupling has inverted the bands.", "Without spin–orbit coupling, the gap in r²SCAN+rVV10 of a compound of Pb, Bi or Po can be far wider than the real one, as it is in PbTe and Bi₂Te₃.", "With spin–orbit coupling a gap in r²SCAN+rVV10 is usually too narrow, unless the bands are inverted, so it needn't be nearer the real one than the gap without."], "caution": "Some of these results are doubtful; see the notes after them.", "structure": {"cell": {"a": 4.957, "b": 18.597, "c": 8.423}, "sites": [["Ba", "4a", 0, 0.033, 0], ["Ba", "4a", 0, 0.2022, 0.3171], ["Mg", "4a", 0, 0.4085, 0.145], ["Bi", "4a", 0, 0.1693, 0.7258], ["Sb", "4a", 0, 0.44, 0.7946]], "relaxed_in": "r²SCAN+rVV10", "starting_structure": "a calculated one from the Open Quantum Materials Database"}, "values": {"host_band_gap_eV": 1.19, "stable_charges": [2, 1, 0], "further_charges_may_be_stable": true, "transition_levels": [{"charges": "+2/+1", "above_valence_band_eV": 0.55, "below_conduction_band_eV": 0.64}, {"charges": "+1/0", "above_valence_band_eV": 1.18, "below_conduction_band_eV": 0.02, "kind": "shallow donor"}], "formation_energy_with_fermi_level_at_valence_band_top_eV": {"+2": 0.11, "+1": 0.66, "0": 1.84}, "formation_energy_with_fermi_level_in_mid_gap_eV": 1.26, "growth_for_these_energies": {"favours_the_defect": "most", "chemical_potentials_from_elements_at_0_K_eV": {"Sb": -2.13}, "in_equilibrium_with": ["the phases into which the crystal would decompose, in its place", "elemental Mg", "solid Ba₂MgBi₂ (structure by analogy)", "solid Ba₂MgSb₂ (structure by analogy)", "solid Ba₅Bi₃ from the Materials Project"]}, "opposite_growth": {"chemical_potentials_from_elements_at_0_K_eV": {"Sb": -0.98}, "in_equilibrium_with": ["the phases into which the crystal would decompose, in its place", "solid Ba₂MgBi₂ (structure by analogy)", "solid Ba₂MgSb₂ (structure by analogy)", "solid Ba₅Bi₄ (structure by analogy)", "solid BaMg₂Sb₂ from the Materials Project"], "adds_to_formation_energy_eV": 1.16}, "unpaired_electrons": {"+2": 1, "+1": 0}, "capture_of_a_carrier": {"charge_before": 2, "captures": "electron", "zero_phonon_line_eV": 0.64, "relaxation_energy_eV": 0.21, "mean_phonon_energy_meV": 15, "huang_rhys_factor": 14.3, "classical_barrier_to_nonradiative_capture_eV": 0.22, "emission_peak_if_radiative_eV": 0.43, "emission_width_at_300_K_eV": 0.25}}, "ground_state": {"method": "r²SCAN+rVV10", "program": "our DFT code", "energy_above_hull_meV_per_atom": 5, "magnetic_order": "none"}, "notes_on_the_results": {"notes": ["Aligned by the mean electrostatic potential, HSE06's valence-band top lies 0.17 eV below r²SCAN+rVV10's, and its conduction-band bottom 0.10 eV above r²SCAN+rVV10's, whose gap is 0.92 eV with the supercell's settings. These values leave out spin–orbit coupling, which narrows the ground state's gap by 0.30 eV. Unless it is said below, a deep level stays put while those edges move, so its depth changes by that edge's shift.", "The level (+1/0) is shallow: no supercell had that charge, and a hydrogen-like model with a calculated band mass of 0.35 free-electron masses binds it by roughly 0.019 eV.", "At a charge of +2, with one unpaired electron and 61% of the atoms' spin on five Ba and three Bi, its 2 nearest Mg (at first 3.01 to 3.09 Å away) move about 0.45 Å outwards, and its 6 nearest Ba (at first 3.48 to 3.63 Å away) move about 0.05 Å outwards. At a charge of +1, its 2 nearest Mg (at first 3.01 to 3.09 Å away) move about 0.15 Å outwards, and its 6 nearest Ba (at first 3.48 to 3.63 Å away) move by under 0.05 Å on average.", "These energies put the crystal 5 meV per atom above its competing phases of other formulas, which is within the functional's error, so it is taken as level with them, which narrows the chemical potentials' range or fixes them.", "At a charge of +2 the defect can capture an electron from the conduction-band bottom, which frees 0.64 eV. The atoms then move, by 3.2 amu^½ Å in mass-weighted distance, and give 0.21 eV to phonons, so the emission peaks at 0.43 eV. Of that relaxation, 0.07 eV is the correction for the cell's size, mostly for the ions' polarisation beyond it. The motion and its forces are only those within the cell. By the forces that set off that motion, the phonons' mean energy is 15 meV, and so the Huang–Rhys factor is 14. That makes the band 0.13 eV wide at half its height in the cold, and 0.25 eV at 300 K. The two states' parabolas cross 0.22 eV up, which is the classical barrier to capture without light. Any error in HSE06's gap passes into these energies. Stiff modes rule the phonons' mean energy, so the Huang–Rhys factor is a lower bound. In our tests in GaN, this method's emission peaks were 0.15 to 0.9 eV too low.", "No run was made at a charge of 0, so a deeper state there isn't ruled out. No run was made at a negative charge, since the search stops where PBEsol shows no level of the defect's own for more electrons, so such a state isn't ruled out. No search was made for a distortion that traps its electron on the host's atoms, and one so light is taken to stay free.", "These numbers aren't settled, and are only for information. With the Fermi level at the valence-band top, the formation energy came out at 0.18 eV at a charge of +3.", "Another form of this crystal is 1 meV per atom lower, so this one may be unstable to a distortion that this supercell can't hold."]}, "run_times": {"this_property": ["Our DFT code, r²SCAN single point, 2 runs (10 atoms): 15 s (24 k-points) and 37 s (144 k-points) on 4 vCPUs (AMD EPYC).", "Our DFT code, r²SCAN single point with band energies, 2 runs (10 atoms, 24 k-points): 18 s (bands at 9 k-points) and 37 s (bands at 47 k-points) on 4 vCPUs (AMD EPYC).", "Our DFT code, HSE06 single point with band energies (10 atoms, 48 k-points, bands at 2 k-points): 1.8 min on 32 vCPUs (AMD EPYC).", "Our DFT code, r²SCAN single point with band energies (10 atoms, 48 k-points, bands at 4 k-points): 18 s on 4 vCPUs (AMD EPYC).", "Our DFT code, r²SCAN DFPT Γ-point phonons, permittivity and Born charges with their ground state (10 atoms, 60 k-points, 225-point k-mesh for the density and further k-points of its own for the field's response): 2.5 min on 16 vCPUs (AMD EPYC).", "pydefect, finite-size charge corrections, 11 runs: 2 to 4 s each on 4 vCPUs, summing to 29 s.", "Its runs, timed or not, include those on the perfect crystal, and any on an element, but not those behind its hull of competing phases."]}}